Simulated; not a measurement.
{"formula": "BaErFe4O7", "space_group": "C2", "property": "phonon spectrum", "method": {"name": "harmonic phonons by finite displacements in r²SCAN+U", "program": "Our DFT code for the forces and phonopy 4.13 for the interpolation, with our own scripts for the force constants and sums", "known_error": "In our tests of r²SCAN, 11 of 136 crystals with a measured structure had an imaginary mode, and in 7 crystals whose lowest mode was at 20i to 73i cm⁻¹, VASP's lay within 9 cm⁻¹ of it."}, "notes": ["The force constants are from frozen waves at 6 distinct wavevectors, on a superlattice that is at least 12 Å across.", "The LO–TO splitting is from Born charges and ε∞ found by perturbation theory in our DFT code with PBEsol+U, on the crystal as relaxed in PBEsol+U, with a U of 3.5 eV on Fe, so the longitudinal modes and the highest frequency are less sure than the rest.", "The optical frequencies at Γ are without the shift of the longitudinal modes.", "The zone's boundary is listed only where a wave doubles the cell.", "The dispersion's lines are in the reciprocal axes of the conventional cell, and run from Γ up to the wave that doubles the primitive cell. A point with * is interpolated, which is least sure for the lowest branches, and can make a real mode imaginary. At ζ = 0 the longitudinal modes have their shift for that direction.", "A negative frequency is an imaginary one.", "Wavevectors q are in the reciprocal axes of the conventional cell. After ≡ comes the shortest equivalent one.", "Our tests of these vibrations against measurement had no crystal with a partly filled 4f shell in the core.", "The remaining notes are on the crystal's structure and ground state.", "Er is calculated as trivalent, with its 4f electrons held in the core, so their moment and levels are left out. Its PAW file is pslibrary's, regenerated with an added f projector that was set by agreement with VASP.", "In our tests on oxides, the gap in r²SCAN with a U missed measured ones by 0.5 eV on average, and was about as often too wide as too narrow.", "r²SCAN+U can choose the wrong magnetic order, or give one to a crystal that really has none.", "With a U, an order of the d orbitals can distort a crystal far more than it really does."], "caution": "Some of these results are doubtful; see the notes after them.", "values": {"has_imaginary_modes": true, "most_imaginary_frequency_cm-1": -134, "most_imaginary_at": "q = (1, 0, 0) ≡ (0, 1, 0)", "highest_frequency_cm-1": 661, "optical_frequencies_at_gamma_cm-1": [-93, 29, 77, 86, 102, 108, 112, 113, 122, 143, 159, 181, 199, 206, 212, 218, 249, 252, 288, 294, 310, 321, 361, 390, 419, 421, 429, 445, 463, 508, 517, 537, 541, 569, 572, 646], "highest_longitudinal_frequency_at_gamma_cm-1": 648, "frequencies_at_zone_boundary_cm-1": {"q = (1, 0, 0) ≡ (0, 1, 0)": [-134, 24, 53, 72, 74, 94, 97, 114, 117, 127, 141, 153, 168, 174, 186, 194, 197, 212, 216, 242, 244, 264, 272, 308, 351, 370, 384, 408, 416, 471, 484, 495, 500, 523, 539, 554, 566, 618, 661], "q = (1/2, 1/2, 0)": [-99, 53, 66, 70, 73, 84, 102, 106, 114, 123, 139, 144, 158, 160, 171, 189, 192, 204, 222, 242, 253, 277, 291, 318, 337, 386, 405, 410, 430, 433, 472, 484, 514, 529, 540, 555, 562, 625, 660], "q = (1, 0, 1/2)": [-29, 68, 72, 74, 84, 91, 100, 114, 115, 127, 146, 156, 172, 174, 186, 189, 193, 204, 216, 234, 254, 259, 290, 302, 344, 403, 416, 421, 439, 441, 454, 487, 498, 522, 531, 538, 588, 608, 650], "q = (1/2, 1/2, 1/2)": [41, 50, 62, 70, 84, 88, 100, 111, 120, 127, 140, 152, 160, 172, 177, 201, 206, 216, 225, 228, 256, 274, 289, 320, 335, 361, 407, 416, 445, 449, 465, 490, 512, 526, 530, 554, 564, 606, 644], "q = (0, 0, 1/2)": [56, 70, 71, 77, 86, 93, 104, 112, 114, 145, 157, 164, 171, 183, 183, 186, 198, 201, 209, 220, 252, 276, 289, 302, 346, 388, 400, 434, 448, 457, 462, 491, 502, 512, 527, 557, 574, 595, 646]}, "dispersion_cm-1": {"(ζ, 0, 0)": {"ζ = 0": [-90, 0, 0, 0, 49, 77, 86, 102, 112, 112, 113, 122, 144, 160, 188, 199, 206, 215, 218, 252, 269, 289, 294, 310, 322, 389, 414, 421, 421, 429, 445, 463, 513, 537, 541, 550, 572, 630, 646], "ζ = 1/2*": [-99, 54, 65, 76, 82, 96, 100, 105, 114, 116, 130, 143, 148, 163, 179, 188, 200, 202, 222, 242, 256, 269, 297, 317, 335, 386, 399, 409, 434, 451, 467, 475, 516, 524, 534, 553, 572, 626, 660], "ζ = 1": [-134, 24, 53, 72, 74, 94, 97, 114, 117, 127, 141, 153, 168, 174, 186, 194, 197, 212, 216, 242, 244, 264, 272, 308, 351, 370, 384, 408, 416, 471, 484, 495, 500, 523, 539, 554, 566, 618, 661]}, "(0, ζ, 0)": {"ζ = 0": [-93, 0, 0, 0, 29, 77, 86, 106, 108, 112, 115, 122, 143, 159, 181, 199, 212, 212, 229, 249, 258, 288, 295, 321, 329, 361, 390, 419, 421, 445, 455, 493, 508, 517, 537, 568, 569, 620, 648], "ζ = 1/2*": [-113, 5, 41, 71, 79, 87, 88, 102, 110, 123, 123, 125, 147, 169, 181, 187, 210, 213, 224, 245, 252, 278, 280, 316, 350, 360, 385, 413, 416, 457, 466, 498, 505, 521, 538, 565, 568, 617, 656], "ζ = 1": [-134, 24, 53, 72, 74, 94, 97, 114, 117, 127, 141, 153, 168, 174, 186, 194, 197, 212, 216, 242, 244, 264, 272, 308, 351, 370, 384, 408, 416, 471, 484, 495, 500, 523, 539, 554, 566, 618, 661]}, "(0, 0, ζ)": {"ζ = 0": [-24, 0, 0, 0, 34, 79, 102, 104, 112, 113, 122, 125, 158, 163, 197, 199, 206, 218, 229, 251, 252, 288, 294, 310, 344, 387, 414, 421, 429, 443, 446, 463, 509, 537, 541, 569, 572, 576, 646], "ζ = 1/4*": [30, 42, 52, 73, 83, 94, 99, 108, 112, 121, 128, 136, 161, 169, 179, 192, 210, 215, 221, 233, 263, 282, 298, 311, 345, 372, 410, 425, 437, 448, 450, 480, 508, 527, 536, 560, 573, 591, 645], "ζ = 1/2": [56, 70, 71, 77, 86, 93, 104, 112, 114, 145, 157, 164, 171, 183, 183, 186, 198, 201, 209, 220, 252, 276, 289, 302, 346, 388, 400, 434, 448, 457, 462, 491, 502, 512, 527, 557, 574, 595, 646]}}, "density_of_states": {"bin_width_cm-1": 40, "percent_of_modes": [1, 9, 12, 9, 10, 8, 6, 4, 4, 4, 6, 6, 5, 7, 3, 2, 3], "percent_imaginary": 1.6}, "mean_frequency_cm-1": null, "zero_point_energy_meV_per_atom": null, "vibrational_entropy_J_per_K_mol_atoms": null, "isochoric_heat_capacity_J_per_K_mol_atoms": null}, "structure": {"cell": {"a": 8.521, "b": 9.357, "c": 6.022, "beta": 132.42}, "sites": [["Ba", "2a", 0, 0, 0], ["Er", "2b", 0, 0.7479, 0.5], ["Fe", "4c", 0.0233, 0.354, 0.7465], ["Fe", "4c", 0.2452, 0.6123, 0.2606], ["O", "2a", 0, 0.4788, 0], ["O", "2b", 0, 0.5038, 0.5], ["O", "2b", 0, 0.9839, 0.5], ["O", "4c", 0.2001, 0.2235, 0.4104], ["O", "4c", 0.2004, 0.7703, 0.9988]], "relaxed_in": "r²SCAN+U (U = 2.5 eV on Fe)", "starting_structure": "a calculated one from the Materials Project"}, "ground_state": {"method": "r²SCAN+U", "program": "our DFT code", "energy_above_hull_meV_per_atom": 47, "magnetic_order_without_4f_moments": "antiferromagnetic"}, "notes_on_the_results": {"notes": ["There are imaginary modes at 4 of the 6 wavevectors that were calculated. The lowest calculated mode is 134i cm⁻¹ at the zone-boundary point q = (1, 0, 0) ≡ (0, 1, 0). It has 63% of its kinetic energy on Fe and 37% on O. So the crystal would distort at 0 K, unless zero-point motion prevents it. Heat can make such a structure stable, which harmonic phonons can't show.", "The sums over the modes don't count as values, since they need every mode to be real. With every imaginary mode, which is 1.6% of all, taken as a real one of the same size, the sums over the zone give a mean frequency of 286 cm⁻¹, a zero-point energy of 53.2 meV per atom, and at 298 K an entropy of 25.5 and a heat capacity of 20.6 J/(K·mol of atoms). The lowest gap in the spectrum runs from 632 to 643 cm⁻¹.", "The forces are those of its calculated antiferromagnetic order at 0 K.", "Its d or f orbitals are ordered, and how its modes split depends on which of their states the search found.", "The remaining notes are on the crystal's structure and ground state.", "The crystal's relaxation began in space group I-4 with 13 atoms in the primitive cell, and didn't keep that symmetry.", "The lowest calculated mixture of competing phases rests on the fitted energy of Fe, with which that metal's compounds are usually off by 0.1 eV for each of its atoms, and seldom by over 0.3. Alloys and other metal-rich compounds of Fe are left out in r²SCAN+U, and one of them might lower the mixture."]}, "run_times": {"this_property": ["Our DFT code, r²SCAN+U single point, 188 runs (spin-polarised): from 19 s (26 atoms, 64 k-points) to 4.5 min (52 atoms, 32 k-points) on 16 vCPUs, summing to 3.9 h.", "Our DFT code, PBEsol+U single point, 2 runs (26 atoms, 30 k-points, spin-polarised): 3.1 to 4.9 min each on 4 vCPUs (Intel Xeon).", "Our DFT code, PBEsol+U single point (26 atoms, 120 k-points, spin-polarised): 95 s on 16 vCPUs (AMD EPYC).", "Our DFT code, PBEsol+U search for the lowest filling of the orbitals (26 atoms, 8 k-points, spin-polarised, light settings): 98 s on 4 vCPUs (Intel Xeon).", "Our DFT code, PBEsol+U relaxation (26 atoms, 30 k-points, spin-polarised, 8 steps): 5.7 min on 16 vCPUs (Intel Xeon).", "Our DFT code, PBEsol+U single point with band energies, 2 runs (26 atoms, 120 k-points, spin-polarised): 88 s (bands at 32 k-points) and 1.9 min (bands at 76 k-points) on 16 vCPUs (AMD EPYC).", "Our DFT code, PBEsol+U DFPT permittivity and Born charges with their ground state (26 atoms, 72 k-points, 288-point k-mesh for the field's response in a reduced basis, spin-polarised): 14 min on 32 vCPUs (Intel Xeon).", "phonopy, phonon spectrum and thermal properties from given force constants (13 atoms): 8 s on 4 vCPUs (AMD EPYC).", "phonopy, phonon density of states from given force constants (13 atoms): 4 s on 4 vCPUs (AMD EPYC).", "phonopy, phonon dispersion from given force constants (13 atoms): 2 s on 4 vCPUs (AMD EPYC).", "Together these used 73 vCPU-hours."]}}